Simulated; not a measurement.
{"formula": "KNaNbOF5", "space_group": "P4/nmm", "property": "dielectric response", "method": {"name": "r²SCAN perturbation theory, at 0 K", "program": "dft", "known_error": "In our tests against measurements, in r²SCAN, electronic permittivities under 5, in transition metals' compounds, were typically 10% off (4 crystals), and static ones under 20 were 4% off (85, mostly measured at room temperature)."}, "notes": ["The indices and the reflectance, at normal incidence, hold well below the gap and above the vibrations, and the polarisability is by Clausius and Mossotti's relation. A single permittivity is a mean over directions, and the single index and the reflectance follow from the mean electronic permittivity. The principal indices are listed lowest first, and the birefringence is their spread.", "Tensors have x along a and y in the plane of a and b, and a Born tensor is that of the atom at its site's listed position, with a row for each direction of the field. An element's sites are numbered in the structure's order.", "The listed frequencies are harmonic, at Γ and transverse, with each degenerate set given once. Stability away from Γ wasn't calculated.", "The remaining notes are on the crystal's structure and ground state.", "In a wide-gap oxide of Ti, V, Nb, Ta, Mo or W, the gap in r²SCAN is typically 0 to 15% below the measured edge of absorption, by our tests."], "caution": "Some of these results are doubtful; see the notes after them.", "values": {"static_permittivity": 5.38, "electronic_permittivity": 2.04, "ionic_permittivity": 3.35, "refractive_index": 1.43, "principal_refractive_indices": [1.41, 1.41, 1.463], "birefringence": 0.052, "reflectance_below_the_gap": 0.031, "electronic_polarisability_Å3_per_formula_unit": 9.16, "static_permittivity_tensor": [[5.86, 0, 0], [0, 5.86, 0], [0, 0, 4.43]], "electronic_permittivity_tensor": [[1.99, 0, 0], [0, 1.99, 0], [0, 0, 2.14]], "born_charges_e": [{"site": "K", "mean": 1.18, "tensor": [[1.19, 0, 0], [0, 1.19, 0], [0, 0, 1.15]]}, {"site": "Na", "mean": 1.23, "tensor": [[1.2, 0, 0], [0, 1.2, 0], [0, 0, 1.27]]}, {"site": "Nb", "mean": 4.28, "tensor": [[4.19, 0, 0], [0, 4.19, 0], [0, 0, 4.45]]}, {"site": "O", "mean": -1.29, "tensor": [[-0.71, 0, 0], [0, -0.71, 0], [0, 0, -2.44]]}, {"site": "F1", "mean": -1.19, "tensor": [[-0.9, 0, 0], [0, -0.9, 0], [0, 0, -1.78]]}, {"site": "F2", "mean": -1.05, "tensor": [[-1.25, -0.56, 0.18], [-0.56, -1.25, 0.18], [0.19, 0.19, -0.66]]}], "infrared_active_frequencies_cm-1": [101, 106, 145, 151, 201, 212, 252, 270, 282, 389, 546, 602, 972], "permittivity_that_each_adds": [0.3, 0.78, 0.07, 0.11, 0.97, 0.39, 0.09, 0.0, 0.06, 0.14, 0.37, 0.02, 0.06], "other_optical_frequencies_cm-1": [23, 54, 57, 67, 93, 119, 123, 154, 189, 190, 194, 199, 259, 269, 269, 290, 305, 361, 493, 493, 551, 603, 978], "highest_polar_longitudinal_frequency_cm-1": 1012}, "measured": ["Measured: highest zone-centre phonon 975 cm⁻¹ (ATR infrared spectroscopy)."], "structure": {"origin_choice": 2, "cell": {"a": 5.918, "c": 8.514}, "sites": [["K", "2a", 0.75, 0.25, 0], ["Na", "2c", 0.25, 0.25, 0.266], ["Nb", "2c", 0.25, 0.25, 0.736], ["O", "2c", 0.25, 0.25, 0.5336], ["F", "2c", 0.25, 0.25, 0.9905], ["F", "8j", 0.0191, 0.0191, 0.7751]], "relaxed_in": "r²SCAN", "starting_structure": "a calculated one from the Materials Project"}, "ground_state": {"method": "r²SCAN", "program": "dft", "energy_above_hull_meV_per_atom": 9, "magnetic_order": "none"}, "notes_on_the_results": {"notes": ["Of the 3.35 that the ions add to the mean permittivity, 0.97 comes from the vibration at 201 cm⁻¹ (kinetic energy 65% Na and 30% F), 0.78 from that at 106 cm⁻¹ (48% K, 26% O and 20% F) and 0.39 from that at 212 cm⁻¹ (81% Na and 19% F). The lowest vibration that adds 0.1 or more is at 101 cm⁻¹ (59% F and 30% K), and adds 0.30. The polar vibrations' mean frequency, weighted by what each adds and taken over inverse squares, is 152 cm⁻¹.", "The lowest optical vibration's kinetic energy is 66% F, 20% O and 11% K, and the highest one's 85% O and 14% Nb.", "The lowest vibration at Γ, at 23 cm⁻¹, is too near zero to tell whether the crystal would distort.", "The structure's symmetry forbids piezoelectricity."]}, "run_times": {"this_property": ["r²SCAN DFPT Γ-point phonons, permittivity and Born charges with their ground state (18 atoms, 36 k-points, further k-points of its own for the field's response): 17 s on 16 vCPUs (AMD EPYC)."]}}